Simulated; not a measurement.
{"formula": "BiGeF7", "space_group": "P2_1", "property": "relaxed structure and formation energy", "method": {"name": "r²SCAN", "program": "dft", "known_error": "On oxides and halides in our tests, it missed measured formation enthalpies by 0.07 eV per atom and volumes by 1% on average. Its competing phases and elements may have used any of our builds. Put on one zero, their energies agreed within 0.13 meV per atom in nine of ten, but about one magnetic run in fifty ended in another state."}, "notes": ["A learned potential took the relaxation's first steps, and DFT finished it. No distortion of lower symmetry was looked for, except any that an order of spins or orbitals brings, so the crystal may be unstable against one.", "The values with spin–orbit coupling rest on a further run, with no atom moved. All the others leave it out. In our tests on four compounds of Pb, formation energies lay 0.12 eV per atom below measured enthalpies on average without the coupling, and 0.03 below with it.", "The hull is built from a list of measured and predicted phases of these elements, in the same method. Most of those were relaxed by a learned potential and then loosely by DFT, which in a few left the potential's cell as it was.", "Without spin–orbit coupling, which lowers free atoms of Tl, Pb, Bi and Po, the cohesive energy is too high.", "A label such as F1 counts that element's sites, in the structure's order.", "The formation energy is relative to rhombohedral Bi, diamond Ge and F₂ molecules.", "Our list of phases has no other structure of this formula, so none was compared.", "Without spin–orbit coupling, the gap in r²SCAN of a compound of Pb, Bi or Po can be far wider than the real one, as it is in PbTe and Bi₂Te₃.", "With spin–orbit coupling a gap in r²SCAN is usually too narrow, so it needn't be nearer the real one than the gap without."], "structure": {"cell": {"a": 5.972, "b": 5.356, "c": 8.046, "beta": 100.42}, "sites": [["Bi", "2a", 0.1673, 0, 0.1833], ["Ge", "2a", 0.3004, 0.0203, 0.7191], ["F", "2a", 0.0474, 0.8403, 0.7177], ["F", "2a", 0.0884, 0.6513, 0.0335], ["F", "2a", 0.1323, 0.3064, 0.7168], ["F", "2a", 0.2492, 0.0163, 0.4943], ["F", "2a", 0.357, 0.039, 0.9489], ["F", "2a", 0.4523, 0.7126, 0.2842], ["F", "2a", 0.4762, 0.7482, 0.732]], "relaxed_in": "r²SCAN", "before_relaxation": {"source": "a guess, made by putting other elements into another crystal's structure, and relaxing or resizing it with learned potentials", "space_group": "P2_1", "cell": {"a": 6.041, "b": 5.384, "c": 8.029, "beta": 101.14}, "sites": [["Bi", "2a", 0.1638, 0, 0.1829], ["Ge", "2a", 0.3028, 0.023, 0.7189], ["F", "2a", 0.0639, 0.8243, 0.7128], ["F", "2a", 0.0929, 0.6463, 0.0372], ["F", "2a", 0.1188, 0.2941, 0.7075], ["F", "2a", 0.2595, 0.0148, 0.4932], ["F", "2a", 0.3513, 0.045, 0.9491], ["F", "2a", 0.4637, 0.7323, 0.28], ["F", "2a", 0.494, 0.7659, 0.7377]]}}, "values": {"formation_energy_eV_per_atom": -2.641, "energy_above_hull_meV_per_atom": 0, "cohesive_energy_eV_per_atom": 4.01, "band_gap_eV": 5.35, "gap_is_direct": false, "least_direct_gap_eV": 5.61, "density_g_per_cm3": 5.44, "volume_Å3_per_atom": 14.06, "magnetic_order": "none", "formation_energy_with_spin_orbit_eV_per_atom": -2.569, "band_gap_with_spin_orbit_eV": 4.51, "least_direct_gap_with_spin_orbit_eV": 4.66, "dimensions_of_bonding": 3, "is_polar": true, "nearest_neighbours_Å": {"Ge–F": 1.78, "Bi–F": 2.23}, "neighbours": {"Bi": "8 F at 2.23 to 2.50 Å", "Ge": "6 F at 1.78 to 1.83 Å [GeF₆ octahedron]", "F1, F3, F4, F5, F6 and F7": "1 Ge at 1.78 to 1.83 Å and 1 Bi at 2.33 to 2.50 Å (Ge–F–Bi 141 to 178°)", "F2": "2 Bi at 2.23 and 2.25 Å (140° apart)"}, "shortest_distances_of_other_pairs_Å": {"Bi–Ge": 3.96}, "lowest_mixture_of_other_formulas": [{"formula": "GeF4", "space_group": "Cmce", "share_of_atoms": 0.556, "formation_energy_eV_per_atom": -2.532, "structure_is_from": "our own calculations"}, {"formula": "BiF3", "space_group": "Pnma", "share_of_atoms": 0.444, "formation_energy_eV_per_atom": -2.612}], "energy_above_that_mixture_meV_per_atom": -74}, "notes_on_the_results": {"notes": ["Through its 8 F, Bi shares corners with 2 Bi and 6 Ge. Through its 6 F, Ge shares corners with 6 Bi.", "The GeF₄ in the mixture lies 4 meV per atom below a measured form, which is in space group I-43m (COD 1530188).", "No moments survive from a start with parallel spins.", "The band gap is indirect, from Γ to a point near k = (0.46, 0, −0.41). The least direct gap lies at a point near k = (0.4, 0, −0.33). Here k is in the reciprocal axes of the conventional cell."]}, "run_times": {"relaxation_and_ground_state": ["The learned potential PET-MAD, first guess at the structure, which DFT may not use (18 atoms): 13 s on 4 vCPUs (Intel Xeon).", "r²SCAN single point, 2 runs (18 atoms): 15 s (24 k-points) and 22 s (36 k-points, spin-polarised) on 4 vCPUs (AMD EPYC).", "r²SCAN single point (18 atoms, 160 k-points): 15 s on 16 vCPUs (AMD EPYC).", "r²SCAN relaxation (18 atoms, 36 k-points, 6 steps): 11 s on 16 vCPUs (AMD EPYC).", "r²SCAN single point with band energies (18 atoms, 36 k-points, bands at 89 k-points): 16 s on 16 vCPUs (AMD EPYC).", "r²SCAN single point with band energies, 2 runs (18 atoms, 36 k-points): 17 s (bands at 10 k-points) and 26 s (bands at 22 k-points) on 4 vCPUs (AMD EPYC).", "r²SCAN+SOC single point with band energies, 2 runs (18 atoms, 24 k-points): 26 s (with a search for the band edges over many further k-points) and 41 s (bands at 16 k-points) on 16 vCPUs (AMD EPYC).", "Together these used 35 vCPU-minutes."]}}